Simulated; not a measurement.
{"material": "amorphous Ga₄₀Sn₃₆Zn₂₄ oxide", "nominal_atomic_percent": {"Ga": 15.62, "O": 60.94, "Sn": 14.06, "Zn": 9.38}, "how_its_cells_were_made": "The learned potential PET-MAD-S 1.6 cooled 6 melts of about 100 atoms (starting temperature 3300 to 3700 K) at 72 to 82 K/ps, with its pressure corrected to DFT's, to 45% of their starting temperature, and then to 300 K in a few ps. VASP, in r²SCAN+rVV10 without spin, then relaxed each glass's atoms and volume at 0 K. Springs kept the hot anions from pairing. So fast a quench leaves more disorder than a real glass has, and the composition may really crystallise or unmix.", "cell": "Number 3 of 6. One cell's values scatter about the glass's.", "atoms_in_the_cell": {"Ga": 16, "O": 61, "Sn": 14, "Zn": 9}, "structure": {"method": "A learned potential's quench, last relaxed in r²SCAN+rVV10 by our DFT code.", "cubic_cell_side_angstrom": 10.646, "positions_angstrom": {"Ga": [[0.26, 7.72, 1.54], [4.76, 9.11, 10.13], [1.81, 10.39, 9.16], [6.66, 4.25, 3.94], [1.04, 2.84, 3.72], [1.04, 0.07, 1.73], [3.86, 1.9, 7.62], [9.09, 9.47, 3.46], [3.95, 3.33, 2.12], [1.85, 0.78, 5.93], [3.53, 8.12, 2.22], [7.1, 4.21, 1.05], [10.23, 4.34, 8.48], [1.98, 5.47, 2.48], [4.77, 6.03, 0.6], [6.03, 9.36, 4.35]], "O": [[3.45, 2.0, 5.84], [9.33, 5.93, 9.06], [2.02, 4.58, 4.2], [8.77, 9.0, 5.27], [8.34, 5.69, 5.09], [1.01, 7.33, 10.54], [0.14, 6.87, 4.87], [0.81, 9.74, 6.23], [1.12, 6.96, 7.82], [10.5, 2.49, 9.33], [3.56, 2.73, 9.41], [1.29, 4.58, 9.34], [3.12, 9.18, 9.42], [8.46, 0.97, 0.64], [6.13, 8.08, 5.72], [4.94, 3.37, 3.69], [7.17, 2.92, 2.49], [5.43, 5.35, 5.1], [10.55, 9.51, 0.98], [8.75, 8.25, 7.66], [8.93, 1.1, 6.29], [0.04, 9.72, 8.8], [2.66, 7.3, 5.49], [5.12, 3.41, 7.22], [3.63, 6.16, 2.12], [6.29, 10.64, 5.91], [6.08, 8.54, 8.84], [0.23, 5.72, 1.99], [4.33, 1.66, 1.44], [8.66, 8.11, 10.34], [2.81, 9.96, 1.94], [2.23, 0.9, 7.78], [5.67, 0.38, 3.5], [4.85, 7.94, 0.88], [7.57, 5.45, 2.64], [8.84, 3.63, 0.57], [4.08, 6.04, 9.55], [4.51, 8.47, 3.71], [0.36, 1.82, 2.13], [6.96, 6.07, 7.51], [1.75, 7.69, 2.76], [0.66, 1.99, 5.28], [6.61, 2.87, 10.01], [9.34, 7.65, 2.63], [5.2, 4.28, 1.06], [0.28, 9.9, 3.49], [6.76, 6.13, 0.25], [8.17, 0.23, 8.69], [2.71, 2.18, 3.26], [7.23, 9.0, 2.85], [8.44, 0.65, 3.32], [1.71, 0.89, 0.01], [2.77, 10.28, 4.75], [2.96, 4.84, 6.81], [5.07, 0.74, 8.46], [10.62, 4.48, 6.66], [5.83, 10.5, 0.2], [8.53, 3.46, 8.04], [9.91, 3.68, 3.64], [2.35, 3.93, 1.3], [7.46, 3.22, 5.29]], "Sn": [[9.05, 2.3, 2.22], [1.36, 5.83, 6.13], [7.88, 7.27, 6.07], [9.55, 5.75, 3.51], [10.38, 7.66, 9.06], [6.51, 10.19, 7.79], [9.63, 10.06, 6.91], [1.43, 8.64, 4.6], [3.99, 3.9, 5.37], [5.11, 1.67, 10.32], [8.51, 2.23, 9.64], [3.75, 0.53, 3.22], [7.48, 6.93, 9.21], [1.61, 2.88, 10.34]], "Zn": [[7.42, 1.31, 4.96], [2.23, 6.34, 9.39], [6.86, 0.14, 1.89], [7.48, 7.34, 1.8], [4.53, 7.04, 5.11], [7.0, 4.09, 7.01], [9.11, 10.0, 10.41], [9.61, 2.92, 5.92], [4.21, 4.62, 8.39]]}}, "density": {"method": "The volume that VASP's r²SCAN+rVV10 gave after the learned potential's quench.", "known_error": "It was 4% from the measured density (root mean square) in 45 oxide glasses and dense films.", "g_per_cm3": 5.98}, "thermal_conductivity": {"method": "Calculated by the harmonic theory of Allen and Feldman, in r²SCAN+rVV10 without spin, by our plane-wave PAW DFT code. That relaxed the cell's atoms again at its volume, to 0.003 eV/Å, and found its force constants by perturbation theory, at 500 eV and Γ. They were interpolated to 4×4×4 wavevectors, with the long-ranged forces of the Born charges. A mode's diffusivity sums its couplings to the others by the heat flux, and we gave that sum's delta function a Gaussian's standard deviation of 1.1 meV, which is four spacings of the lower half of the modes. The modes have Bose–Einstein statistics, and the structure is frozen at every temperature. Anharmonicity, the long free paths of sound waves, any electrons' heat and a film's interfaces are left out.", "known_error": "It usually reads low, and it failed its check on films. For about 55 bulk oxide glasses at room temperature, it gave a median 0.8 of the measured value, and 0.65 to 1.1 for eight in ten. About a quarter of those were measured as diffusivities, which we multiplied by our own heat capacities. For 19 oxide and nitride films the median was 0.8 too, but that range was 0.5 to 1.6, and it predicted the changes between one laboratory's films no better than assuming none. In–Zn and In–Ga–Zn oxides read 0.45 to 0.75, and no oxide of Hf or Zr could be checked. Other temperatures are nearly unchecked, and the cold values can be much lower still, as Si₃N₄'s was at 100 K.", "at_300_k_w_per_m_k": 0.855, "along_x_y_and_z_at_300_k_w_per_m_k": [0.834, 0.898, 0.832], "by_temperature_w_per_m_k": {"100 K": 0.46, "150 K": 0.618, "200 K": 0.726, "250 K": 0.802, "300 K": 0.855, "400 K": 0.919, "500 K": 0.955, "600 K": 0.976}}, "dielectric_response": {"method": "Perturbation theory in r²SCAN+rVV10 by our DFT code, on a shifted 2×2×2 mesh, with the ions' part from the harmonic modes at Γ. One soft mode can dominate that part in a cell.", "known_error": "These weren't themselves checked against measurements. In 356 oxide cells both constants were a median 2% above those of a method in VASP, whose static constant erred by about 25% against measured oxides. That one was 1.6 to 1.8 times too high for five of nine films with much La or Zr, and only 0.4 to 0.6 of the four highest measured constants, those of Nb₂O₅, SrTa₂O₆, LaLuO₃ and a bismuth borate.", "electronic_dielectric_constant": 4.08, "static_dielectric_constant": 14.0, "mean_born_charges_e": {"Ga": 3.08, "O": -2.05, "Sn": 3.96, "Zn": 2.23}}, "run_times": ["r²SCAN+rVV10 relaxation, perturbation theory with a field and Allen–Feldman sums in our DFT code (100 atoms): 525 s on 16 vCPUs (AMD EPYC)."]}